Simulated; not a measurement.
{"material": "amorphous SiO₂/largely crystalline HfO₂ with an oxide layer of 75% Y and 25% Tl", "family": "dipole layers between amorphous silica and largely crystalline hafnia", "design": {"dopant": "Tl", "codopant": "Y", "share": 75}, "added_cations_1e14_per_cm2": {"Tl": 1.81, "Y": 5.44}, "method": "Learned potentials made this structure. NEP89 quenched the two films, and PET-MAD relaxed them, and then, with every mass set to 25 u, melted the middle of the stack at 5000 K, held it at 3200 K for 4.5 ps, cooled it to 1400 K in 9 ps and then to 100 K, and relaxed it. r²SCAN at 500 eV (PAW, Γ point, dipole correction) then relaxed it for up to 12 steps, towards 0.12 eV/Å. Atoms tagged 0 stayed where the potentials put them, and those tagged 2 moved as one body. The undoped stacks' and crystalline oxides' values were calculated beforehand in the DFT code, with the same PAW files. A threshold shift is the vacuum step of a blank, which is the same stack with a layer of HfO₂, less this stack's.", "check_against_measurements": "This method missed its check: for six elements, differences between mean shifts were 0.32 V off, where 0.25 was allowed and predicting no change gives 0.44. That supports a large change's direction, and not its size. The other quantities are unchecked. No measured shift was compared for Tl. Measured with Y alone, in other stacks: −0.14 V for 0.1 nm of its oxide, and −0.22 V for 0.7 nm (Zheng et al., IEEE Transactions on Electron Devices, 2022).", "limits": "There is no silicon channel, gate metal or fixed charge, and the layer was put at the interface by hand. The potentials have no explicit long-range electrostatics. PET-MAD's energies favour large dipoles more than r²SCAN's do, so it probably exaggerates differences between layers. The slab's free faces can set its gap. The melt's height is fixed by an assumed volume for each oxide, which the added thickness mostly repeats.", "note": "This is one small glass. Its step scatters from glass to glass by 0.6 to 1.2 V, depending on the layer, so only the mean of many is a prediction. A state's shares are as the DFT code divides it among the atoms, and another division would give other shares.", "zero_of_the_shifts": "The blank only adds HfO₂ to HfO₂, which should shift nothing, yet its vacuum step lies 0.26 ± 0.05 V from that of the stack with no layer, for an unknown cause. So the zero of these shifts is unsure by about that much, and those from the blank were mostly more negative than the measured ones.", "threshold_shift_of_all_cells_V": {"mean": -0.614, "standard_error": 0.071, "cells": 126, "mean_from_the_stack_with_no_layer": -0.345}, "r2SCAN": {"vacuum_step_hafnia_less_silica_eV": 0.071, "slab_gap_eV": 3.753, "highest_filled_state_shares": {"O": 0.96, "Si": 0.0, "Hf": 0.04, "Y": 0.0, "Tl": 0.0}, "lowest_empty_state_shares": {"O": 0.42, "Si": 0.03, "Hf": 0.11, "Y": 0.12, "Tl": 0.31}, "threshold_shift_V": -1.994, "largest_force_left_eV_per_angstrom": 0.053, "dopants": {"Tl": {"effective_coordination_number": 5.56, "oxygen_bond_angstrom": 2.805, "share_of_its_oxygens_on_Si": 0.69, "share_of_its_oxygens_on_Hf": 0.38}, "Y": {"effective_coordination_number": 5.29, "oxygen_bond_angstrom": 2.259, "share_of_its_oxygens_on_Si": 0.37, "share_of_its_oxygens_on_Hf": 0.74}}, "Si_O_Si_bridges": 42, "oxygens_on_one_Si": 12, "O_O_bonds": 0}, "structure_from_the_learned_potentials": {"cell_angstrom": [10.5, 10.5, 29.0], "elements": "O O O O O Si O Si O O O O Si O Si O Si O Si O O O O Si O Si Si Si O Si O O O Si O Si Si O Si Si O O Si O O Si O Si O O O O O O O Si Si O O O O Si O O O O O O Si O O Si O O O O Hf O Hf Hf Hf Hf O O O O O O O Hf O O O O O O Hf O Hf Hf O O O O O O Hf O O O O Hf O Hf O O O Hf O Hf O O O O Hf O O O O O Hf Hf Hf O O Hf Hf O O Hf O Hf Hf Hf Y O O O O O O Tl O Y Tl Y O O Y Y O Y", "tags": "111010001010100110011111111010010001111111010010001100111010000001000010112111222221212221211121221211112122112121212222221122122212111112112112111111111111111111", "positions_angstrom": [[3.272, 2.127, 9.824], [2.74, 7.856, 10.002], [6.398, 5.145, 11.523], [7.817, 4.798, 7.989], [9.932, 3.556, 12.331], [1.522, 1.25, 6.238], [5.402, 3.393, 7.732], [4.64, 0.647, 6.37], [6.208, 10.458, 12.791], [2.52, 8.545, 5.418], [4.344, 4.746, 9.774], [1.077, 5.396, 6.719], [4.199, 0.929, 9.341], [9.558, 6.74, 7.95], [8.636, 4.002, 6.833], [9.437, 0.852, 8.956], [3.811, 8.141, 11.225], [3.071, 0.876, 6.124], [10.462, 2.067, 8.592], [5.243, 8.846, 10.857], [8.439, 2.278, 10.755], [7.886, 6.704, 10.142], [7.713, 10.172, 10.675], [10.295, 4.984, 13.075], [10.304, 0.44, 11.393], [2.845, 8.785, 13.991], [6.162, 10.155, 11.228], [1.106, 8.886, 6.136], [9.102, 5.897, 12.372], [4.436, 5.568, 5.737], [0.708, 10.421, 5.676], [0.446, 2.753, 10.001], [4.964, 9.688, 5.736], [10.241, 6.297, 6.531], [1.336, 2.779, 5.633], [6.772, 6.822, 14.626], [4.748, 5.191, 11.284], [5.976, 7.97, 15.501], [2.602, 4.114, 13.252], [8.971, 0.685, 10.517], [4.245, 6.667, 11.648], [9.43, 4.759, 9.908], [2.011, 4.146, 6.265], [1.457, 9.233, 14.747], [1.316, 8.785, 7.762], [4.153, 4.334, 8.217], [2.121, 2.574, 12.951], [5.995, 3.208, 6.208], [0.04, 7.7, 5.753], [4.352, 5.691, 7.358], [3.006, 9.083, 12.34], [3.29, 7.254, 14.136], [7.597, 3.036, 6.102], [9.241, 5.176, 5.864], [3.017, 10.227, 9.398], [9.599, 3.423, 10.774], [7.619, 6.265, 11.746], [9.753, 3.099, 7.574], [7.024, 7.173, 13.004], [5.626, 4.54, 5.343], [3.855, 8.33, 7.657], [4.02, 8.399, 6.027], [4.667, 7.1, 5.291], [5.421, 1.825, 5.604], [1.115, 1.322, 7.783], [5.351, 0.848, 10.483], [2.792, 3.655, 7.618], [5.012, 0.698, 7.954], [2.661, 8.774, 8.68], [3.067, 4.83, 5.223], [3.992, 4.246, 12.363], [8.626, 5.834, 8.919], [8.141, 6.658, 15.49], [5.803, 5.586, 20.081], [2.226, 1.98, 23.776], [6.909, 0.689, 17.975], [4.022, 9.376, 19.709], [0.004, 6.925, 17.058], [7.475, 8.377, 23.348], [2.224, 5.791, 22.253], [0.475, 8.378, 23.351], [0.475, 3.127, 23.351], [7.475, 6.904, 21.96], [9.233, 0.227, 20.126], [0.474, 9.629, 21.766], [8.255, 10.165, 15.499], [0.476, 1.656, 21.961], [5.726, 7.232, 23.775], [0.476, 4.379, 21.768], [9.432, 5.208, 16.5], [9.223, 9.671, 23.722], [5.904, 8.541, 19.353], [2.336, 0.082, 20.11], [3.347, 7.564, 19.3], [9.224, 1.98, 23.774], [3.702, 3.291, 19.095], [3.976, 8.377, 23.352], [7.474, 1.654, 21.96], [5.026, 1.818, 18.521], [5.724, 5.791, 22.253], [5.769, 5.516, 14.803], [1.394, 5.149, 12.72], [9.878, 0.536, 17.455], [1.84, 1.209, 16.3], [2.224, 7.23, 23.777], [4.449, 2.553, 16.763], [5.724, 0.542, 22.25], [9.225, 7.23, 23.776], [2.7, 5.398, 17.379], [1.966, 5.528, 19.885], [3.973, 4.377, 21.77], [0.511, 0.425, 19.193], [7.474, 9.628, 21.765], [1.732, 7.031, 18.125], [3.973, 9.627, 21.767], [0.314, 4.379, 17.697], [2.222, 9.672, 23.725], [2.224, 0.542, 22.251], [0.475, 6.905, 21.962], [9.225, 0.542, 22.25], [5.725, 1.981, 23.775], [5.724, 4.423, 23.727], [8.276, 8.687, 18.187], [2.963, 7.784, 16.673], [7.475, 3.126, 23.351], [3.975, 1.655, 21.962], [6.6, 1.764, 15.381], [3.974, 6.903, 21.964], [7.472, 4.378, 21.768], [2.222, 4.422, 23.728], [7.625, 4.431, 19.65], [9.225, 5.791, 22.252], [7.412, 9.935, 19.518], [5.078, 5.68, 17.399], [6.419, 3.222, 18.515], [2.631, 9.948, 16.519], [3.976, 5.235, 19.273], [9.224, 4.42, 23.724], [1.138, 2.29, 19.047], [8.226, 1.364, 16.633], [5.725, 9.672, 23.724], [0.208, 4.014, 19.689], [3.81, 6.148, 15.724], [3.975, 3.126, 23.352], [6.227, 3.856, 16.37], [5.57, 0.478, 20.137], [3.863, 9.812, 14.817], [9.006, 3.018, 19.626], [8.473, 3.356, 16.298], [9.3, 5.547, 20.144], [1.2, 9.233, 17.958], [6.639, 2.638, 12.959], [10.164, 4.884, 14.647], [6.099, 10.19, 14.874], [0.204, 1.414, 14.404], [1.857, 1.289, 11.237], [4.047, 10.43, 17.911], [2.93, 4.451, 14.829], [9.733, 8.935, 16.578], [6.638, 7.256, 17.743], [7.841, 5.437, 17.849], [2.29, 3.14, 17.174]]}, "structure_after_r2SCAN": {"cell_angstrom": [10.5, 10.5, 29.0], "elements": "O O O O O Si O Si O O O O Si O Si O Si O Si O O O O Si O Si Si Si O Si O O O Si O Si Si O Si Si O O Si O O Si O Si O O O O O O O Si Si O O O O Si O O O O O O Si O O Si O O O O Hf O Hf Hf Hf Hf O O O O O O O Hf O O O O O O Hf O Hf Hf O O O O O O Hf O O O O Hf O Hf O O O Hf O Hf O O O O Hf O O O O O Hf Hf Hf O O Hf Hf O O Hf O Hf Hf Hf Y O O O O O O Tl O Y Tl Y O O Y Y O Y", "tags": "111010001010100110011111111010010001111111010010001100111010000001000010112111222221212221211121221211112122112121212222221122122212111112112112111111111111111111", "positions_angstrom": [[3.262, 2.113, 9.81], [2.726, 7.791, 9.94], [6.417, 5.123, 11.457], [7.817, 4.798, 7.989], [9.808, 3.566, 12.306], [1.522, 1.25, 6.238], [5.402, 3.393, 7.732], [4.64, 0.647, 6.37], [6.138, 10.318, 12.746], [2.52, 8.545, 5.418], [4.348, 4.736, 9.754], [1.077, 5.396, 6.719], [4.2, 0.924, 9.339], [9.558, 6.74, 7.95], [8.636, 4.002, 6.833], [9.434, 0.832, 8.897], [3.813, 8.1, 11.137], [3.071, 0.876, 6.124], [10.462, 2.067, 8.592], [5.23, 8.802, 10.714], [8.418, 2.23, 10.684], [7.862, 6.727, 10.079], [7.691, 10.13, 10.615], [10.28, 5.013, 12.941], [10.281, 0.384, 11.32], [2.717, 8.726, 13.798], [6.144, 10.082, 11.178], [1.106, 8.886, 6.136], [9.099, 5.959, 12.277], [4.436, 5.568, 5.737], [0.708, 10.421, 5.676], [0.426, 2.734, 10.003], [4.964, 9.688, 5.736], [10.241, 6.297, 6.531], [1.336, 2.779, 5.633], [6.672, 6.807, 14.469], [4.768, 5.17, 11.256], [5.819, 7.89, 15.371], [2.541, 4.07, 13.091], [8.949, 0.641, 10.45], [4.278, 6.651, 11.593], [9.412, 4.743, 9.894], [2.011, 4.146, 6.265], [1.303, 9.175, 14.492], [1.316, 8.785, 7.762], [4.153, 4.334, 8.217], [2.069, 2.532, 12.815], [5.995, 3.208, 6.208], [0.04, 7.7, 5.753], [4.352, 5.691, 7.358], [2.966, 9.089, 12.172], [3.136, 7.189, 13.903], [7.597, 3.036, 6.102], [9.241, 5.176, 5.864], [3.02, 10.213, 9.383], [9.556, 3.391, 10.745], [7.603, 6.28, 11.674], [9.753, 3.099, 7.574], [6.969, 7.213, 12.872], [5.626, 4.54, 5.343], [3.855, 8.33, 7.657], [4.02, 8.399, 6.027], [4.667, 7.1, 5.291], [5.421, 1.825, 5.604], [1.115, 1.322, 7.783], [5.345, 0.815, 10.476], [2.792, 3.655, 7.618], [5.012, 0.698, 7.954], [2.661, 8.774, 8.68], [3.067, 4.83, 5.223], [3.972, 4.215, 12.284], [8.626, 5.834, 8.919], [8.051, 6.66, 15.31], [5.718, 5.472, 19.754], [2.111, 1.856, 23.466], [6.734, 0.496, 17.611], [3.921, 9.278, 19.423], [-0.14, 6.867, 16.872], [7.36, 8.253, 23.039], [2.109, 5.667, 21.944], [0.36, 8.254, 23.042], [0.361, 3.003, 23.041], [7.361, 6.78, 21.651], [9.103, 0.13, 19.824], [0.36, 9.505, 21.457], [8.145, 10.142, 15.263], [0.361, 1.532, 21.652], [5.611, 7.108, 23.465], [0.361, 4.255, 21.459], [9.336, 5.15, 16.295], [9.108, 9.547, 23.412], [5.795, 8.443, 19.137], [2.231, -0.016, 19.8], [3.263, 7.462, 19.011], [9.109, 1.856, 23.465], [3.629, 3.211, 18.765], [3.861, 8.253, 23.042], [7.359, 1.531, 21.651], [4.91, 1.71, 18.199], [5.61, 5.667, 21.943], [5.696, 5.484, 14.56], [1.36, 5.091, 12.488], [9.768, 0.463, 17.189], [1.718, 1.147, 16.029], [2.11, 7.107, 23.468], [4.353, 2.444, 16.442], [5.609, 0.418, 21.941], [9.11, 7.106, 23.467], [2.587, 5.348, 17.144], [1.842, 5.438, 19.62], [3.858, 4.253, 21.46], [0.395, 0.348, 18.929], [7.36, 9.504, 21.455], [1.59, 6.949, 17.902], [3.858, 9.503, 21.458], [0.239, 4.301, 17.426], [2.108, 9.548, 23.416], [2.109, 0.418, 21.942], [0.36, 6.781, 21.652], [9.11, 0.418, 21.94], [5.61, 1.857, 23.466], [5.609, 4.299, 23.418], [8.146, 8.576, 17.927], [2.786, 7.719, 16.42], [7.36, 3.003, 23.042], [3.86, 1.531, 21.652], [6.522, 1.744, 15.14], [3.86, 6.78, 21.655], [7.358, 4.254, 21.458], [2.107, 4.298, 23.418], [7.523, 4.267, 19.364], [9.11, 5.668, 21.942], [7.294, 9.839, 19.229], [4.963, 5.571, 17.143], [6.389, 3.023, 18.178], [2.459, 9.88, 16.3], [3.856, 5.156, 19.004], [9.11, 4.296, 23.415], [1.06, 2.197, 18.745], [8.126, 1.33, 16.418], [5.61, 9.549, 23.415], [0.113, 3.891, 19.4], [3.7, 6.123, 15.52], [3.86, 3.003, 23.043], [6.136, 3.799, 16.091], [5.453, 0.396, 19.824], [3.73, 9.734, 14.633], [8.924, 2.874, 19.293], [8.414, 3.305, 15.97], [9.175, 5.407, 19.823], [1.051, 9.157, 17.712], [6.463, 2.512, 12.758], [10.232, 4.97, 14.51], [5.944, 10.156, 14.855], [0.024, 1.282, 14.197], [1.853, 1.175, 11.2], [3.946, 10.319, 17.603], [2.829, 4.406, 14.664], [9.579, 8.843, 16.313], [6.522, 7.112, 17.588], [7.694, 5.281, 17.569], [2.205, 3.082, 16.868]]}, "run_times": ["melt and quench of 2 cells with the learned potential PET-MAD, 64 runs (162 atoms): 1,993 to 5,493 s each on 4 vCPUs (AMD EPYC, Intel Xeon).", "r²SCAN relaxation, 126 runs (162 atoms): 98 to 1,571 s each on 16 vCPUs (AMD EPYC, Intel Xeon).", "HSE06 single point, 3 runs (162 atoms): 834 to 1,563 s each on 16 vCPUs (Intel Xeon)."]}